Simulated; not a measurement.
{"formula": "PtCuAg2", "space_group": "P4mm", "property": "optical response and colour of a metal", "method": {"name": "r²SCAN", "program": "dft", "known_error": "In our tests on 21 metals, its reflectance near 633 nm missed the measured one by 4 percentage points in the median, but by 19 to 28 in copper, TiN and AuAl₂, and in an earlier test by 38 in VN."}, "notes": ["The spectrum is that of independent particles, without local fields or spin–orbit coupling. The free electrons' damping isn't calculated, but taken as 0.1 eV. The transitions between bands are smeared by 0.1 eV, and their lifetimes, which would smooth peaks and dips, are left out.", "A reflectance is a flat surface's at normal incidence, and the colour is that of its mirror reflection in daylight. They and ε are means over polarisations. The film is free-standing and has that mean ε, and the sunlight is AM1.5G. The sphere is far smaller than the wavelength, and a value for a range is a mean over photon energy.", "r²SCAN puts the filled d bands of Cu and Ag too high, so any transitions from them begin too low, in a true metal by some tenths of an eV.", "The lowest plasmon is taken as the first energy at which ε₁ rises through zero with an ε₂ under 2, or under 5 if that zero is sharp."], "values": {"unscreened_plasma_energy_of_free_electrons_eV": 6.92, "least_unscreened_plasma_energy_over_polarisations_eV": 6.46, "polarisation_of_plasmon_and_onset": "none, as they are those of the mean ε", "lowest_plasmon_eV": null, "interband_onset_eV": null, "reflectance_percent": {"450 nm": 57, "550 nm": 64, "633 nm": 64, "650 nm": 64}, "permittivity_at_633_nm": {"ε1": -9.8, "ε2": 17}, "interband_ε2": {"0.5 eV": 39, "0.75 eV": 29, "1 eV": 22, "1.25 eV": 19, "1.5 eV": 18, "2 eV": 16, "3 eV": 8.3, "5 eV": 4.4}, "plasmonic_quality_−ε1/ε2_at_633_nm": 0.58, "colour_CIELAB": {"L*": 84, "a*": -1, "b*": 5, "C*": 6}, "sunlight_absorbed_by_an_opaque_piece_percent": 30, "daylight_through_a_10_nm_film_percent": 29, "width_of_hyperbolic_range_eV": 0.0, "absorption_of_a_small_sphere_in_water_um2_per_um3": {"400 to 700 nm": 22, "700 to 1350 nm": 4.8}, "mean_interband_ε2_from_800_to_2500_nm": 24}, "structure": {"cell": {"a": 2.843, "c": 7.551}, "sites": [["Pt", "1a", 0, 0, 0], ["Cu", "1b", 0.5, 0.5, 0.2158], ["Ag", "1a", 0, 0, 0.4524], ["Ag", "1b", 0.5, 0.5, 0.7306]], "relaxed_in": "r²SCAN", "starting_structure": "a calculated one from the Alexandria database"}, "ground_state": {"method": "r²SCAN", "program": "dft", "energy_above_hull_meV_per_atom": 55, "magnetic_order": "none"}, "notes_on_the_results": {"notes": ["The free electrons' plasma energy is 6.92 eV (7.1 across c and 6.5 along c). The mean ε₁ first rises through zero at 7.59 eV, but with an ε₂ of 2.7 that is too damped to count as a plasmon. With such a loss a zero counts only if its width is under a fifth of its energy, and this one's width is 5.38 eV. The mean ε has no plasmon up to 24 eV.", "The mean ε₂ of the transitions between bands is already over 1 at 0.3 eV, the lowest energy that is looked at, so no onset is given.", "At 633 nm, depending on the polarisation, it reflects 67% across c and 59% along c, a contrast of 8 points.", "The absorption of a small sphere of it in water has no strong, clear peak between 0.5 and 5 eV, but rises to 90 μm² per μm³ by 5 eV. The sphere's plasmon needs ε₁ near −3.5 and a small ε₂.", "From 6.51 eV to 7.02 eV, ε₁ is negative for one polarisation and positive for another, and that is the widest of several such stretches. But to count as hyperbolic it has to be larger in size than ε₂ in both, and no such range is 0.05 eV wide. Within that stretch it comes nearest at 6.76 eV, where ε is −0.34 + 3.8i across c and 0.08 + 3.4i along c."]}, "run_times": {"this_property": ["r²SCAN single point with independent-particle optics (4 atoms, 968 k-points, 484-point k-mesh for the optics, 64 bands, k·p interpolation between the k-points): 53 s on 4 vCPUs (AMD EPYC)."]}}